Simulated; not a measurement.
{"formula": "Mg4PdAl", "space_group": "I422", "property": "electric field gradients and quadrupole couplings", "method": {"name": "r²SCAN", "program": "our DFT code", "known_error": "In our tests on 74 crystals, 83 quadrupole couplings of various elements lay typically 10% from the measured ones, and within 25% four times in five, though small ones can be far off."}, "notes": ["The gradients are for atoms at rest. Vzz is the tensor's principal value of largest size. A coupling is the size of eQVzz/h, for the isotope's tabulated quadrupole moment Q (Stone, IAEA, INDC(NDS)-0833, 2021).", "The gradient at Pd is what is left of large parts that cancel. In our repeats of gradients over 0.3 × 10²¹ V/m² that passed our other checks, our DFT code's and VASP's sizes differed by over a quarter at 3 of 36 sites of Pd and 12 of 55 of Pt."], "caution": "Some of these results are doubtful; see the notes after them.", "structure": {"cell": {"a": 6.726, "c": 5.185}, "sites": [["Mg", "8j", 0.3383, 0.8383, 0.25], ["Pd", "2a", 0, 0, 0], ["Al", "2b", 0, 0, 0.5]], "relaxed_in": "r²SCAN", "starting_structure": "a calculated one from the Alexandria database"}, "values": {"sites": {"Mg": {"Vzz_1e21_V_per_m2": -1.33, "asymmetry": 0.86, "isotope": "25Mg", "quadrupole_coupling_size_MHz": 6.38, "highest_NQR_line_MHz": 1.73}, "Pd": {"Vzz_1e21_V_per_m2": -3.55, "asymmetry": 0.0, "isotope": "105Pd", "quadrupole_coupling_size_MHz": 56.7, "highest_NQR_line_MHz": 17.0}, "Al": {"Vzz_1e21_V_per_m2": -2.21, "asymmetry": 0.0, "Vzz_axis": "along c (towards a neighbouring Pd)", "isotope": "27Al", "quadrupole_coupling_size_MHz": 7.84, "highest_NQR_line_MHz": 2.35}}}, "ground_state": {"method": "r²SCAN", "program": "our DFT code", "energy_above_hull_meV_per_atom": 37, "magnetic_order": "none"}, "notes_on_the_results": {"notes": ["By Löwdin's projections, Al's p orbital along the axis of Vzz holds 1.15 electrons, and the two across it 1.21 each on average. These counts move charge from anions to cations, so they compare only between sites with like neighbours, and to about 0.03 electron. In our tests an imbalance of under 0.2 electron followed the gradient poorly.", "At Mg and Pd, a coarser mesh of k-points may change the gradient by up to a quarter, or by 0.04 × 10²¹ V/m² where it is small.", "Where the asymmetry is near 1, Vzz's sign and axis say little."]}, "run_times": {"this_property": ["Our DFT code, r²SCAN single point with electric field gradients (6 atoms, 16×16×16 k-mesh): 13 s on 16 vCPUs (AMD EPYC).", "Our DFT code, r²SCAN single point with electric field gradients (6 atoms, 1,536 k-points): 22 s on 4 vCPUs (AMD EPYC).", "Our DFT code, r²SCAN single point (6 atoms, 768 k-points): 19 s on 4 vCPUs (AMD EPYC).", "Together these used 6.2 vCPU-minutes."]}}